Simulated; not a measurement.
{"formula": "Ag2ZnSnTe4", "space_group": "I-4", "property": "electric field gradients and quadrupole couplings", "method": {"name": "r²SCAN+rVV10", "program": "dft", "known_error": "In our tests on 74 crystals, 83 quadrupole couplings of various elements lay typically 10% from the measured ones, and within 25% four times in five, though small ones can be far off."}, "notes": ["The gradients are for atoms at rest. Vzz is the tensor's principal value of largest size. A coupling is the size of eQVzz/h, for the isotope's tabulated quadrupole moment Q (Stone, IAEA, INDC(NDS)-0833, 2021). A site's number counts its element's sites in the structure's order.", "Spin–orbit coupling is left out, which can move the gradients at and beside Sn and Te. In our tests it moved some heavy elements' by next to nothing, and Bi's in Bi₂Se₃ by over half.", "The remaining notes are on the crystal's structure and ground state.", "The ground state's two gaps alone don't show whether spin–orbit coupling has inverted the bands.", "r²SCAN+rVV10 puts Cu's and Ag's filled d levels too high, so such a compound's gap is typically 0.6 to 1.1 eV too narrow, and can close.", "With spin–orbit coupling a gap in r²SCAN+rVV10 is usually too narrow, unless the bands are inverted, so it needn't be nearer the real one than the gap without."], "values": {"sites": {"Ag1": {"Vzz_1e21_V_per_m2": 1.37, "asymmetry": 0.0}, "Ag2": {"Vzz_1e21_V_per_m2": 2.06, "asymmetry": 0.0}, "Zn": {"Vzz_1e21_V_per_m2": -0.034, "asymmetry": 0.0, "Vzz_axis": "along c", "isotope": "67Zn", "quadrupole_coupling_size_MHz": 0.101, "highest_NQR_line_MHz": 0.03}, "Sn": {"Vzz_1e21_V_per_m2": -0.39, "asymmetry": 0.0}, "Te": {"Vzz_1e21_V_per_m2": 40.5, "asymmetry": 0.35}}}, "structure": {"cell": {"a": 6.39, "c": 12.375}, "sites": [["Ag", "2a", 0, 0, 0], ["Ag", "2c", 0, 0.5, 0.25], ["Zn", "2b", 0, 0, 0.5], ["Sn", "2d", 0, 0.5, 0.75], ["Te", "8g", 0.241, 0.2419, 0.3806]], "relaxed_in": "r²SCAN+rVV10", "starting_structure": "a calculated one, made by putting other elements into a structure from the Materials Project or the Crystallography Open Database and relaxing it with the learned potential PET-OMat"}, "ground_state": {"method": "r²SCAN+rVV10", "program": "dft", "energy_above_hull_meV_per_atom": 18, "magnetic_order": "none"}, "run_times": {"this_property": ["r²SCAN+rVV10 single point with electric field gradients (8 atoms, 144 k-points): 22 s on 4 vCPUs (AMD EPYC)."]}}